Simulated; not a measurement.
{"fragment": "SiBr(CH3)2", "formula": "SiC2H6Br", "face": "W(110)", "about": "Part of a network of reactions for the thermal atomic layer deposition of W on itself. The slab was cut from the crystal at rev-vdW-DF2's lattice (a = 3.172 Å), and is 6.7 Å thick, with its lowest 50% of atoms held. In rev-vdW-DF2's tests of this slab with Cl, CO and an adatom, a finer k-mesh than the energies' moved an energy of adsorption by up to 0.04 eV (2.1%), a wider cell (where the site was the same) by 0.010 eV (0.5%), and more held layers by 0.02 eV (0.8%), where the percentages are of those energies' mean size.", "method": "Plane-wave PAW DFT. rev-vdW-DF2 made the structures and vibrations, from starts that learned potentials proposed, and r²SCAN+rVV10, optB88-vdW and RPBE are single points on those structures. optB88-vdW is close kin to rev-vdW-DF2, so their agreement shows little, and RPBE has no dispersion, so it binds large fragments too weakly. A star marks what is adsorbed. Each fragment is alone in its cell on a clean face, where a film that grows is crowded and rough. Energies are electronic, with no zero-point energy unless they say so. The slab is W64, with its lowest 32 atoms held, in a cell of 1.14 nm² by 27.5 Å, with a dipole correction. Its k-mesh is 3×3 for structures and 3×3 for energies, which are extrapolated from a Gaussian smearing of 0.2 eV. Each energy had a search for lower electronic states. rev-vdW-DF2's also tested for a magnet, and the other methods have spin only where it found one. Free molecules and solids were relaxed in rev-vdW-DF2 too, in cells and meshes of their own, and each method has one cutoff for them and the slab. Atoms count as bonded within 1.22 times the sum of their covalent radii plus 0.1 Å, and hollows of different stacking aren't told apart. Wavenumbers are with the slab held still, so by the reduced mass the stretch of a bond to one of its atoms is too low, by up to about half where that atom is much the lighter.", "search": "The learned potential PET-MAD relaxed 112 starts, which were made by docking it at random sites. It then tried 64 changes to the lowest. Another learned potential relaxed 144 more starts. DFT relaxed 5 of the proposed structures.", "known_errors": ["Against 9 binding energies of H, O and small molecules on Ru, Rh and Ir, derived from measurements, the mean absolute error was 0.33 eV (29% of the mean size) in rev-vdW-DF2, 0.49 (43%) in r²SCAN+rVV10, 0.33 (29%) in optB88-vdW and 0.29 (25%) in RPBE. In rev-vdW-DF2, all of them were too strong. RPBE's error is mostly that of NH₃ and two alkanes, which it binds too weakly or not at all. In rev-vdW-DF2, 7 differences between them of over 0.2 eV (0.61 on average) were 25% off, and 100% had the right sign. So rev-vdW-DF2 missed our pass mark (0.2 eV and 25%, with differences under 50% off and 85% right in sign). Trends between faces are barely tested. No measured case had a halogen, a precursor or a large ligand, or was on Mo or a compound.", "A random 75 early fragments were searched again, about three times as hard and from another seed. In rev-vdW-DF2 that found a state over 0.1 eV lower (3% of a mean formation energy) in 6 of them, by at most 0.8 eV. The larger ones among them had had about 50 to 65 starts on PET-MAD, where later ones have 112."], "first_starts_that_became_something_else_on_PET-MAD": {"Si(CH3)2* + Br*": 102}, "formation_energy_eV": {"reaction": "2 CH4(g) + SiH4(g) + HBr(g) → SiBr(CH3)2* + 3.5 H2(g)", "rev-vdW-DF2": 0.05, "r²SCAN+rVV10": 0.08, "optB88-vdW": 0.0, "RPBE": 1.47, "range": "1.47 eV, 368% of their mean size (0.08 eV without RPBE)", "signs": "too near zero to tell"}, "in_rev-vdW-DF2": {"bonded": "Br to 3 W", "bonds_to_the_slab_Å": {"Br10–W(s)": [2.68, 2.91, 2.91]}, "own_bonds_Å": {"C1–Si5": 1.91, "Si5–C6": 1.91, "Si5–Br10": 2.69}, "bader_charge_e": -0.45, "bader_charges_e": {"C1": -0.69, "Si5": 1.45, "C6": -0.69, "Br10": -0.52}, "work_function_eV": {"clean": 5.02, "with_it": 4.64}, "d_band_centre_of_the_bonded_atoms_when_clean_eV": 0.0, "largest_move_of_a_slab_atom_Å": 0.04, "wavenumbers_cm-1": "36 42 54 66 79 97 128 133 156 173 191 289 579 580 644 657 703 804 1141 1158 1321 1331 1361 1374 2636 2647 2938 2940 3014 3016", "structure_Å": "C1 0.00 0.00 3.31; H2 0.24 -0.51 2.33; H3 0.04 1.09 3.18; H4 0.81 -0.28 4.00; Si5 -1.66 -0.64 4.01; C6 -1.70 -2.41 3.30; H7 -1.13 -2.45 2.33; H8 -1.16 -3.09 3.99; H9 -2.71 -2.81 3.16; Br10 -3.34 0.55 2.27; W(s) -5.00 -0.22 0.02; W(s) -2.20 -0.25 -0.02; W(s) -3.16 2.39 0.02"}, "doubts": ["Some of these results are doubtful; see the notes after them."], "notes_on_the_results": {"doubts": ["In DFT 3 of its 5 starts didn't stay whole, and the lowest of those became Si(CH3)2* + Br*, so this minimum may be a high and short-lived one, whose energy is no guide to how strongly the face binds it."]}, "run_times": ["a search for a fragment's poses with the learned potential PET-MAD (74 atoms): 875 s on 16 vCPUs (Intel Xeon).", "relaxations with a learned potential, and not DFT (74 atoms): 25 s on one shared H100.", "rev-vdW-DF2 relaxation of a slab, 6 runs (64 to 74 atoms): 78 to 851 s each on 16 vCPUs (AMD EPYC, Intel Xeon).", "rev-vdW-DF2 single point on a slab, with a search for lower electronic states, 3 runs (64 to 74 atoms): 57 to 442 s each on 16 vCPUs (AMD EPYC, Intel Xeon).", "r²SCAN+rVV10 single point on a slab, with a search for lower electronic states, 2 runs (64 to 74 atoms): 187 to 232 s each on 16 vCPUs (AMD EPYC, Intel Xeon).", "optB88-vdW single point on a slab, with a search for lower electronic states, 2 runs (64 to 74 atoms): 48 to 122 s each on 16 vCPUs (AMD EPYC, Intel Xeon).", "RPBE single point on a slab, with a search for lower electronic states, 2 runs (64 to 74 atoms): 58 to 59 s each on 16 vCPUs (AMD EPYC, Intel Xeon).", "rev-vdW-DF2 force constants of an adsorbate by finite differences in the DFT code, 2 runs (74 atoms): 938 to 3,416 s each on 16 vCPUs (AMD EPYC, Intel Xeon)."]}